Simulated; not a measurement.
{"subject": "A step of wet etching: the Si–O bond of SiF₃–OHf(OH)₃, attacked in water by H₃PO₄, with 3 further water molecules", "context": "The cluster is a free molecule that stands for one site of a silicate of Hf, with no lattice to hold it. A metal starts with at most four neighbours here, fewer than it has in many solids, and so may react far more easily than its film. Its levels include its uptake of water, which is taken to be fast, so they aren't like for like with a nonmetal's. It can take up only the case's own few waters, which it shares with any second metal, so it may still have too few. The etchant is met in hot phosphoric acid. Clusters and etchants are crossed systematically, so this needn't be a workable etch, and one step's rate isn't a film's etch rate.", "cluster_smiles": "[OH][Hf]([OH])([OH])[O:2][Si:1](F)(F)F", "etchant_smiles": "[OH:3]P(O)(O)=O", "numbered_atoms": "1 is the centre, 2 leaves it, and 3 or an atom like it attacks. Protons on N, O, S and halogens are free to move, so the names are of the starting forms.", "total_charge": 0, "method": {"search": "A learned potential (OrbMol-v2), with a correction for the solvent that we fitted to DFT, searched at random for the complexes, intermediates and saddles, with protons passing directly or by way of the other molecules. It kept only paths on which the named etchant breaks the named bond, though a water may bind the centre too, and which leave the cluster's other bonds whole. So an attack by another of the molecules, on another bond or on a capping group may be faster. It also left out structures with a further bridge to a metal, which can be much lower. Most of that search ran on a quicker network that we taught to copy the potential, which then refined the lowest. A second search tried more of the waters on each metal, and other ways of sharing them and their protons, at the minima and saddles of the likelier paths, and a third did so again at those that then seemed to decide the barrier. DFT converged those that seemed clearly lower, and ωB97M-V chose among them. B3LYP-D4 binds each of a metal's ligands about 10 kJ/mol more weakly than ωB97M-V. That, and its liking for H₃O⁺, were then allowed for in choosing those forms, the paths and the side wells. All structures are closed shells, so no path by way of radicals, or of the solid's own electrons and holes, was searched.", "structures_and_vibrations": "B3LYP-D4 in PySCF, in a C-PCM continuum of water with SMD's radii (but at least 2 Å for metals), then converged the lowest candidates, followed each saddle downhill to both its ends by relaxations in short steps, and gave the vibrations, by differences of its forces. Its basis is def2-SVP on H to F, and def2-TZVP on heavier atoms without the main groups' f functions, with diffuse functions on N, chalcogens and halogens. Every structure, vibration and energy here is from DFT or beyond. ", "energies": "Final energies are single points by PySCF, in the def2-TZVPD basis with density fitting, in SMD's continuum of water at 25 °C, with SMD18's radii for Br and I and at least 2 Å for each metal. Elements past Kr have def2's scalar-relativistic core potentials, and there is no other relativity, no spin–orbit coupling and no counterpoise correction. The second continuum is C-PCM, with 1.2 times the van der Waals radii (1.32 Å for H, and at least 2.4 Å for metals) and no surface tensions. The values in a vacuum are on the same structures. There most ions with two or more negative charges don't bind their last electrons, which only the basis holds in. CCSD(T) is a composite estimate of its basis limit in a vacuum, with ωB97M-V's solvation energy added: Hartree–Fock in quadruple zeta, MP2's correlation extrapolated from triple and quadruple zeta (both by PySCF), and Psi4's DLPNO-CCSD(T) less its local MP2 in triple zeta, with its normal cut-offs, but for a tight one on pairs and looser ones on triples. The bases are jun-cc-pV(n+d)Z for H, B to F and Al to Cl, cc-pwCVnZ for the d block, and aug-cc-pwCVnZ less its highest diffuse shell for the heavier p block, with core potentials from Cu on. The d block's outer cores and the heavier p block's d shells are correlated, and other cores are frozen. On 14 small reactions of ours, the local approximation was 0.014 eV (0.6% of their mean size) from canonical CCSD(T) on average, and at most 0.04 eV (3%), and bound every complex a little too weakly.", "charges_and_bond_orders": "Charges, Wiberg's bond orders (both in intrinsic atomic orbitals) and frontier levels are ωB97M-V's in SMD. Atoms are numbered by their lines in that point's own structure, and angles are in degrees.", "free_energies": "A free energy adds to each method's energy the zero-point and thermal terms of a rigid rotor and harmonic oscillator, with Grimme's free-rotor entropy for soft modes, at 1 mol/L. Each state is the lowest arrangement that was found for it, with no symmetry number or entropy of conformers, so values are for one bond. Changes of conformer and of hydrogen bonds, the moves of protons away from an intermediate's centre or within the reactants' and products' complexes, and a metal's uptake of water are all taken to be fast.", "barriers_and_rates": "The barrier is the largest rise in free energy along the path, from the separate reactants, their complex, or any intermediate that is reached before that rise's top. B3LYP-D4, with estimated thermal terms, judges which minima off the path are so reached. But where such a minimum seemed deep enough to raise the barrier, and its way in lay within about 30 kJ/mol of that top, ωB97M-V at 25 °C settles it for all methods. Every method's barrier is along the path that is lowest by ωB97M-V, which needn't be its own lowest. Rates are Eyring's, with no tunnelling or recrossing. The continuum is that of pure water at 25 °C at every temperature, which is a rough stand-in for a hot or concentrated bath, and its own entropy is counted in the energy. Bringing molecules together costs a gas's entropy here, so a barrier from the separate reactants probably grows too fast with temperature, by roughly 15 kJ/mol in 100 K, and these rates give no reliable activation energy."}, "known_errors": "These calculations missed their check against measurements, in every method. On 31 measured rates of molecules in water, ωB97M-V's barriers are 13 kJ/mol (17%) off on average, which is over a hundredfold in rate. It orders 49 of 53 clearly different pairs of molecules' rates rightly, but its differences are about as far off as the measured ones are large. Against 19 etch rates of Si, Ge and their compounds, each taken as one site's barrier, it's 27 kJ/mol (30%) off, and orders only 16 of 21 clear pairs rightly, so it doesn't predict selectivities. Its 22 activation energies are 30 kJ/mol (51%) too low on average. No molecule tested an oxidation, fluoride's attack on Si, or any bond of Si or Ge but Si–O, and nothing tested HfO₂, ZrO₂, a low-k film or any III–V compound but AlN. For Si–O bonds, ωB97M-V's barriers are 13 kJ/mol (19%) too high on average for four methylsiloxanes with H₃O⁺ and OH⁻, but 30 (30%) too low against six etch rates of silica. In our own tests, three new searches in place of the one, with an earlier and less thorough way of following them up, moved 102 barriers by 4 kJ/mol (6%) on average, 13 of them by over 10, and by at most 26. Converging and vibrating the structures again in a triple-zeta basis on every atom moved 21 smaller cases' barriers by 1.2 kJ/mol (1.4%) on average, and by at most 4. The forces leave out the grid's response. Adding it, on a finer grid, moved 34 structures' free energies by 0.3 kJ/mol on average (0.4% of a typical barrier), and by at most 3.", "separate_reactants": {"about": "The zero of every level is the cluster alone at 1 mol/L, and the etchant together with its waters at 1 mol/L, each in the continuum. Its metal has taken up no more water there, so the other levels include any that it then binds.", "cluster": {"centre": "Si6", "centre's_charge": 2.12, "centre's_neighbours": [{"atoms": "Si6–O5", "group": "O(Hf), which leaves", "length_ang": 1.564, "bond_order": 0.89, "charge": -0.98, "hydrogen_bonds_accepted": 0}, {"atoms": "Si6–F7", "group": "F", "length_ang": 1.594, "bond_order": 0.64, "charge": -0.58, "hydrogen_bonds_accepted": 0, "angle_from_the_leaving_atom": 113}, {"atoms": "Si6–F8", "group": "F", "length_ang": 1.594, "bond_order": 0.64, "charge": -0.58, "hydrogen_bonds_accepted": 0, "angle_from_the_leaving_atom": 113}, {"atoms": "Si6–F9", "group": "F", "length_ang": 1.594, "bond_order": 0.64, "charge": -0.58, "hydrogen_bonds_accepted": 0, "angle_from_the_leaving_atom": 113}], "highest_filled_eV": -11.536, "lowest_empty_eV": 0.482, "imaginary_modes_counted_as_real_per_cm": ["28i"]}, "etchant_with_its_waters": {"molecules": "H₃PO₄ + 3 H₂O", "highest_filled_eV": -11.023, "imaginary_modes_counted_as_real_per_cm": ["14i"]}}, "mechanism": "associative: the centre takes a new group, and the bond breaks afterwards", "lowest_path_found": [{"point": "the reactants' complex", "molecules": "HfSiH₈O₆F₃⁺ + H₂PO₄⁻ + H₂O", "free_energy_at_25_C_kJ_per_mol": {"ωB97M-V": -63.2, "PBE0-D3(BJ)": -50.9, "r²SCAN-D4": -63.1, "LC-ωPBE-D3(BJ)": -60.3, "ωB97M-V in C-PCM": -80.3}, "energy_without_thermal_terms_by_ωB97M-V_kJ_per_mol": -141.9, "centre": "Si6", "centre's_charge": 2.1, "centre's_neighbours": [{"atoms": "Si6–O5", "group": "O(Hf), which leaves", "length_ang": 1.561, "bond_order": 0.91, "charge": -0.97, "hydrogen_bonds_accepted": 0}, {"atoms": "Si6–F7", "group": "F", "length_ang": 1.595, "bond_order": 0.64, "charge": -0.58, "hydrogen_bonds_accepted": 0, "angle_from_the_leaving_atom": 113}, {"atoms": "Si6–F8", "group": "F", "length_ang": 1.603, "bond_order": 0.62, "charge": -0.57, "hydrogen_bonds_accepted": 1, "angle_from_the_leaving_atom": 114}, {"atoms": "Si6–F9", "group": "F", "length_ang": 1.593, "bond_order": 0.64, "charge": -0.57, "hydrogen_bonds_accepted": 0, "angle_from_the_leaving_atom": 114}]}, {"point": "saddle 1", "what": "Between the two ends of its descents, Si6–O14 forms.", "unstable_mode_per_cm": "63i", "that_mode_mostly_changes": ["Si6–O14"], "free_energy_at_25_C_kJ_per_mol": {"ωB97M-V": -38.3, "PBE0-D3(BJ)": -18.7, "r²SCAN-D4": -31.8, "LC-ωPBE-D3(BJ)": -32.1, "ωB97M-V in C-PCM": -50.1}, "energy_without_thermal_terms_by_ωB97M-V_kJ_per_mol": -118.1, "centre": "Si6", "centre's_charge": 2.05, "centre's_neighbours": [{"atoms": "Si6–O5", "group": "O(Hf), which leaves", "length_ang": 1.58, "bond_order": 0.84, "charge": -0.95, "hydrogen_bonds_accepted": 0}, {"atoms": "Si6–F7", "group": "F", "length_ang": 1.6, "bond_order": 0.63, "charge": -0.58, "hydrogen_bonds_accepted": 0, "angle_from_the_leaving_atom": 119}, {"atoms": "Si6–F8", "group": "F", "length_ang": 1.601, "bond_order": 0.63, "charge": -0.58, "hydrogen_bonds_accepted": 0, "angle_from_the_leaving_atom": 120}, {"atoms": "Si6–F9", "group": "F", "length_ang": 1.633, "bond_order": 0.59, "charge": -0.61, "hydrogen_bonds_accepted": 0, "angle_from_the_leaving_atom": 104}, {"atoms": "Si6–O14", "group": "O(P)", "length_ang": 2.418, "bond_order": 0.18, "charge": -1.06, "hydrogen_bonds_accepted": 0, "angle_from_the_leaving_atom": 84}]}, {"point": "intermediate 1", "what": "an adduct", "molecules": "HfSiH₁₀PO₁₀F₃ + H₂O", "free_energy_at_25_C_kJ_per_mol": {"ωB97M-V": -62.0, "PBE0-D3(BJ)": -47.5, "r²SCAN-D4": -60.1, "LC-ωPBE-D3(BJ)": -63.8, "ωB97M-V in C-PCM": -66.4}, "energy_without_thermal_terms_by_ωB97M-V_kJ_per_mol": -142.8, "centre": "Si6", "centre's_charge": 2.0, "centre's_neighbours": [{"atoms": "Si6–O5", "group": "O(Hf), which leaves", "length_ang": 1.632, "bond_order": 0.73, "charge": -0.9, "hydrogen_bonds_accepted": 0}, {"atoms": "Si6–F7", "group": "F", "length_ang": 1.738, "bond_order": 0.48, "charge": -0.61, "hydrogen_bonds_accepted": 1, "angle_from_the_leaving_atom": 92}, {"atoms": "Si6–F8", "group": "F", "length_ang": 1.64, "bond_order": 0.59, "charge": -0.61, "hydrogen_bonds_accepted": 0, "angle_from_the_leaving_atom": 120}, {"atoms": "Si6–F9", "group": "F", "length_ang": 1.637, "bond_order": 0.59, "charge": -0.61, "hydrogen_bonds_accepted": 0, "angle_from_the_leaving_atom": 121}, {"atoms": "Si6–O14", "group": "O(P)", "length_ang": 1.764, "bond_order": 0.53, "charge": -1.0, "hydrogen_bonds_accepted": 0, "angle_from_the_leaving_atom": 96}]}, {"point": "saddle 2", "what": "Between the two ends of its descents, H26 moves from O13 to O5.", "unstable_mode_per_cm": "750i", "that_mode_mostly_changes": ["O13–H26", "O5–H26"], "free_energy_at_25_C_kJ_per_mol": {"ωB97M-V": -22.3, "PBE0-D3(BJ)": -9.6, "r²SCAN-D4": -24.7, "LC-ωPBE-D3(BJ)": -24.9, "ωB97M-V in C-PCM": -30.9}, "energy_without_thermal_terms_by_ωB97M-V_kJ_per_mol": -99.4, "centre": "Si6", "centre's_charge": 2.01, "centre's_neighbours": [{"atoms": "Si6–O5", "group": "OH(Hf), which leaves", "length_ang": 1.667, "bond_order": 0.68, "charge": -0.91, "hydrogen_bonds_accepted": 0}, {"atoms": "Si6–F7", "group": "F", "length_ang": 1.629, "bond_order": 0.6, "charge": -0.6, "hydrogen_bonds_accepted": 0, "angle_from_the_leaving_atom": 123}, {"atoms": "Si6–F8", "group": "F", "length_ang": 1.724, "bond_order": 0.49, "charge": -0.6, "hydrogen_bonds_accepted": 1, "angle_from_the_leaving_atom": 91}, {"atoms": "Si6–F9", "group": "F", "length_ang": 1.63, "bond_order": 0.6, "charge": -0.6, "hydrogen_bonds_accepted": 0, "angle_from_the_leaving_atom": 119}, {"atoms": "Si6–O10", "group": "O(P)", "length_ang": 1.768, "bond_order": 0.54, "charge": -1.0, "hydrogen_bonds_accepted": 0, "angle_from_the_leaving_atom": 93}], "other_changing_bonds": [{"atoms": "O5–H26", "length_ang": 1.187, "bond_order": 0.42}, {"atoms": "O13–H26", "length_ang": 1.237, "bond_order": 0.39}]}, {"point": "intermediate 2", "what": "an adduct", "molecules": "HfSiH₁₀PO₁₀F₃ + H₂O", "free_energy_at_25_C_kJ_per_mol": {"ωB97M-V": -42.2, "PBE0-D3(BJ)": -23.8, "r²SCAN-D4": -38.0, "LC-ωPBE-D3(BJ)": -42.4, "ωB97M-V in C-PCM": -49.9}, "energy_without_thermal_terms_by_ωB97M-V_kJ_per_mol": -129.9, "centre": "Si6", "centre's_charge": 2.03, "centre's_neighbours": [{"atoms": "Si6–O5", "group": "OH(Hf), which leaves", "length_ang": 1.786, "bond_order": 0.51, "charge": -0.83, "hydrogen_bonds_accepted": 0}, {"atoms": "Si6–F7", "group": "F", "length_ang": 1.632, "bond_order": 0.59, "charge": -0.59, "hydrogen_bonds_accepted": 0, "angle_from_the_leaving_atom": 87}, {"atoms": "Si6–F8", "group": "F", "length_ang": 1.637, "bond_order": 0.6, "charge": -0.6, "hydrogen_bonds_accepted": 0, "angle_from_the_leaving_atom": 88}, {"atoms": "Si6–F9", "group": "F", "length_ang": 1.677, "bond_order": 0.55, "charge": -0.64, "hydrogen_bonds_accepted": 0, "angle_from_the_leaving_atom": 174}, {"atoms": "Si6–O13", "group": "O(P)", "length_ang": 1.665, "bond_order": 0.65, "charge": -0.99, "hydrogen_bonds_accepted": 0, "angle_from_the_leaving_atom": 94}]}, {"point": "saddle 3", "what": "Between the two ends of its descents, Si6–O5 breaks.", "unstable_mode_per_cm": "39i", "that_mode_mostly_changes": ["O5–Si6"], "free_energy_at_25_C_kJ_per_mol": {"ωB97M-V": -8.9, "PBE0-D3(BJ)": 8.5, "r²SCAN-D4": -5.6, "LC-ωPBE-D3(BJ)": -3.0, "ωB97M-V in C-PCM": -19.1}, "energy_without_thermal_terms_by_ωB97M-V_kJ_per_mol": -81.7, "centre": "Si6", "centre's_charge": 2.1, "centre's_neighbours": [{"atoms": "Si6–O5", "group": "OH(Hf), which leaves", "length_ang": 2.593, "bond_order": 0.12, "charge": -0.81, "hydrogen_bonds_accepted": 0}, {"atoms": "Si6–F7", "group": "F", "length_ang": 1.607, "bond_order": 0.63, "charge": -0.59, "hydrogen_bonds_accepted": 0, "angle_from_the_leaving_atom": 173}, {"atoms": "Si6–F8", "group": "F", "length_ang": 1.588, "bond_order": 0.65, "charge": -0.57, "hydrogen_bonds_accepted": 0, "angle_from_the_leaving_atom": 75}, {"atoms": "Si6–F9", "group": "F", "length_ang": 1.586, "bond_order": 0.66, "charge": -0.56, "hydrogen_bonds_accepted": 0, "angle_from_the_leaving_atom": 76}, {"atoms": "Si6–O14", "group": "O(P)", "length_ang": 1.593, "bond_order": 0.77, "charge": -0.99, "hydrogen_bonds_accepted": 0, "angle_from_the_leaving_atom": 81}]}, {"point": "the products' complex", "molecules": "SiH₂PO₅F₃²⁻ + HfH₁₀O₆²⁺", "free_energy_at_25_C_kJ_per_mol": {"ωB97M-V": -40.7, "PBE0-D3(BJ)": -21.5, "r²SCAN-D4": -36.3, "LC-ωPBE-D3(BJ)": -41.3, "ωB97M-V in C-PCM": -36.3}, "energy_without_thermal_terms_by_ωB97M-V_kJ_per_mol": -123.9, "centre": "Si6", "centre's_charge": 2.0, "centre's_neighbours": [{"atoms": "Si6–O5", "group": "OH₂(Hf), which leaves", "length_ang": 5.276, "bond_order": 0, "charge": -0.72, "hydrogen_bonds_accepted": 0}, {"atoms": "Si6–F7", "group": "F", "length_ang": 1.723, "bond_order": 0.47, "charge": -0.61, "hydrogen_bonds_accepted": 1}, {"atoms": "Si6–F8", "group": "F", "length_ang": 1.714, "bond_order": 0.5, "charge": -0.64, "hydrogen_bonds_accepted": 1}, {"atoms": "Si6–F9", "group": "F", "length_ang": 1.633, "bond_order": 0.6, "charge": -0.6, "hydrogen_bonds_accepted": 0}, {"atoms": "Si6–O10", "group": "O(P)", "length_ang": 1.676, "bond_order": 0.63, "charge": -0.99, "hydrogen_bonds_accepted": 0}, {"atoms": "Si6–O16", "group": "OH", "length_ang": 1.653, "bond_order": 0.74, "charge": -0.92, "hydrogen_bonds_accepted": 0}]}], "barrier": {"at_25_C_kJ_per_mol": {"ωB97M-V": 54.3, "PBE0-D3(BJ)": 59.4, "r²SCAN-D4": 57.6, "LC-ωPBE-D3(BJ)": 60.8, "ωB97M-V in C-PCM": 61.2}, "range_over_the_methods_kJ_per_mol": 6.9, "that_range_as_percent_of_ωB97M-V's_barrier": 13, "by_ωB97M-V_it_runs": "from the reactants' complex to saddle 3", "its_parts_by_ωB97M-V_kJ_per_mol": {"energy_in_a_vacuum": 235.8, "the_continuum": -175.5, "zero_point_energy": -5.3, "thermal_enthalpy": 0.5, "minus_T_times_entropy": -1.1}, "the_same_rise_by_the_structures'_B3LYP-D4_kJ_per_mol": 48.8}, "rates": [{"celsius": 25, "barrier_by_ωB97M-V_kJ_per_mol": 54.3, "log10_of_the_rate_per_second_with_1_mol_per_L_of_etchant": {"ωB97M-V": 3.3, "PBE0-D3(BJ)": 2.4, "r²SCAN-D4": 2.7, "LC-ωPBE-D3(BJ)": 2.1, "ωB97M-V in C-PCM": 2.1}}, {"celsius": 80, "barrier_by_ωB97M-V_kJ_per_mol": 54.0, "log10_of_the_rate_per_second_with_1_mol_per_L_of_etchant": {"ωB97M-V": 4.9, "PBE0-D3(BJ)": 4.1, "r²SCAN-D4": 4.4, "LC-ωPBE-D3(BJ)": 4.0, "ωB97M-V in C-PCM": 3.9}}, {"celsius": 160, "barrier_by_ωB97M-V_kJ_per_mol": 53.4, "log10_of_the_rate_per_second_with_1_mol_per_L_of_etchant": {"ωB97M-V": 6.5, "PBE0-D3(BJ)": 5.9, "r²SCAN-D4": 6.1, "LC-ωPBE-D3(BJ)": 5.9, "ωB97M-V in C-PCM": 5.7}}], "other_minima": [{"point": "intermediate 3", "what": "an adduct", "molecules": "HfSiH₁₀O₇F₃⁺ + H₂PO₄⁻", "free_energy_at_25_C_kJ_per_mol": {"ωB97M-V": -58.9, "PBE0-D3(BJ)": -45.1, "r²SCAN-D4": -59.1, "LC-ωPBE-D3(BJ)": -60.2, "ωB97M-V in C-PCM": -63.0}, "energy_without_thermal_terms_by_ωB97M-V_kJ_per_mol": -141.8, "centre": "Si6", "centre's_charge": 1.99, "centre's_neighbours": [{"atoms": "Si6–O5", "group": "O(Hf), which leaves", "length_ang": 1.639, "bond_order": 0.72, "charge": -0.91, "hydrogen_bonds_accepted": 0}, {"atoms": "Si6–F7", "group": "F", "length_ang": 1.689, "bond_order": 0.51, "charge": -0.65, "hydrogen_bonds_accepted": 0, "angle_from_the_leaving_atom": 94}, {"atoms": "Si6–F8", "group": "F", "length_ang": 1.77, "bond_order": 0.44, "charge": -0.62, "hydrogen_bonds_accepted": 1, "angle_from_the_leaving_atom": 91}, {"atoms": "Si6–F9", "group": "F", "length_ang": 1.639, "bond_order": 0.59, "charge": -0.6, "hydrogen_bonds_accepted": 0, "angle_from_the_leaving_atom": 118}, {"atoms": "Si6–O16", "group": "OH", "length_ang": 1.681, "bond_order": 0.67, "charge": -0.87, "hydrogen_bonds_accepted": 1, "angle_from_the_leaving_atom": 121}]}], "ways_into_side_wells": [{"from": "the reactants' complex", "to": "an adduct", "point": "saddle 4", "what": "Between the two ends of its descents, Si6–O16 forms.", "unstable_mode_per_cm": "150i", "that_mode_mostly_changes": ["Si6–O16"], "free_energy_at_25_C_kJ_per_mol": {"ωB97M-V": -42.2, "PBE0-D3(BJ)": -25.1, "r²SCAN-D4": -38.7, "LC-ωPBE-D3(BJ)": -36.9, "ωB97M-V in C-PCM": -60.6}, "energy_without_thermal_terms_by_ωB97M-V_kJ_per_mol": -121.1, "centre": "Si6", "centre's_charge": 2.05, "centre's_neighbours": [{"atoms": "Si6–O5", "group": "O(Hf), which leaves", "length_ang": 1.581, "bond_order": 0.85, "charge": -0.95, "hydrogen_bonds_accepted": 0}, {"atoms": "Si6–F7", "group": "F", "length_ang": 1.635, "bond_order": 0.59, "charge": -0.61, "hydrogen_bonds_accepted": 0, "angle_from_the_leaving_atom": 104}, {"atoms": "Si6–F8", "group": "F", "length_ang": 1.605, "bond_order": 0.63, "charge": -0.58, "hydrogen_bonds_accepted": 0, "angle_from_the_leaving_atom": 120}, {"atoms": "Si6–F9", "group": "F", "length_ang": 1.618, "bond_order": 0.6, "charge": -0.57, "hydrogen_bonds_accepted": 1, "angle_from_the_leaving_atom": 119}, {"atoms": "Si6–O16", "group": "OH₂", "length_ang": 2.282, "bond_order": 0.22, "charge": -0.74, "hydrogen_bonds_accepted": 0, "angle_from_the_leaving_atom": 86}]}, {"from": "an adduct", "to": "intermediate 3", "point": "saddle 5", "what": "Between the two ends of its descents, H26 moves from O16 to O10.", "unstable_mode_per_cm": "443i", "that_mode_mostly_changes": ["O16–H26", "O10–H26"], "free_energy_at_25_C_kJ_per_mol": {"ωB97M-V": -47.3, "PBE0-D3(BJ)": -35.5, "r²SCAN-D4": -51.5, "LC-ωPBE-D3(BJ)": -48.9, "ωB97M-V in C-PCM": -64.6}, "energy_without_thermal_terms_by_ωB97M-V_kJ_per_mol": -119.6, "centre": "Si6", "centre's_charge": 2.0, "centre's_neighbours": [{"atoms": "Si6–O5", "group": "O(Hf), which leaves", "length_ang": 1.62, "bond_order": 0.76, "charge": -0.94, "hydrogen_bonds_accepted": 0}, {"atoms": "Si6–F7", "group": "F", "length_ang": 1.637, "bond_order": 0.59, "charge": -0.6, "hydrogen_bonds_accepted": 0, "angle_from_the_leaving_atom": 123}, {"atoms": "Si6–F8", "group": "F", "length_ang": 1.638, "bond_order": 0.59, "charge": -0.61, "hydrogen_bonds_accepted": 0, "angle_from_the_leaving_atom": 122}, {"atoms": "Si6–F9", "group": "F", "length_ang": 1.739, "bond_order": 0.48, "charge": -0.61, "hydrogen_bonds_accepted": 1, "angle_from_the_leaving_atom": 93}, {"atoms": "Si6–O16", "group": "OH", "length_ang": 1.791, "bond_order": 0.51, "charge": -0.8, "hydrogen_bonds_accepted": 1, "angle_from_the_leaving_atom": 91}], "other_changing_bonds": [{"atoms": "O10–H26", "length_ang": 1.152, "bond_order": 0.47}, {"atoms": "O16–H26", "length_ang": 1.262, "bond_order": 0.36}]}], "net_reaction": {"about": "That bond's reaction with the neutral reagent, between separate molecules in the continuum with no explicit water, each at 1 mol/L but for water, which is pure. Against eight measured equilibria, ωB97M-V's net reactions are 28 kJ/mol (109%) too favourable for the four in which HF replaces a borate's OH, and 6 (47%) off on average for the rest.", "smiles": "O=P(O)(O)O + [OH][Hf]([OH])([OH])[O][Si](F)(F)F >> O=P(O)(O)O[Si](F)(F)F + [OH][Hf]([OH])([OH])[OH]", "free_energy_at_25_C_kJ_per_mol": {"ωB97M-V": 53.0, "PBE0-D3(BJ)": 52.3, "r²SCAN-D4": 51.1, "LC-ωPBE-D3(BJ)": 53.6, "CCSD(T)": 52.2, "ωB97M-V in C-PCM": 50.1}, "energy_without_thermal_terms_by_ωB97M-V_kJ_per_mol": 58.5}, "other_saddles_or_held_points": {"about": "These are the structures' own B3LYP-D4 energies, with no thermal terms, above the reactants' complex. None is on the paths above.", "list": [{"between": ["an adduct", "an adduct"], "is_a_saddle": true, "energy_kJ_per_mol": 24.1, "changing_bonds_ang": ["O–H 1.21", "O–H 1.21"]}, {"between": ["an adduct", "an adduct"], "is_a_saddle": true, "energy_kJ_per_mol": 47.1, "changing_bonds_ang": ["O–H 1.25", "O–H 1.17"]}, {"between": ["intermediate 1", "an adduct"], "is_a_saddle": true, "energy_kJ_per_mol": 51.3, "changing_bonds_ang": ["Si–O 2.69"]}, {"between": ["the products' complex", "an adduct"], "is_a_saddle": true, "energy_kJ_per_mol": 53.9, "changing_bonds_ang": ["O–Si 2.51"]}, {"between": ["the products' complex", "an adduct"], "is_a_saddle": true, "energy_kJ_per_mol": 54.8, "changing_bonds_ang": ["O–Si 2.44", "O–H 1.04", "O–H 1.51"]}]}, "starts_in_the_search": 10057, "series": ["SiF₃ bound to a metal through O, in which what changes is the group that leaves", "SiF₃–OHf(OH)₃ with each etchant"], "structures_ang": {"the separate cluster": ["O 0.422 1.470 -1.947", "Hf 0.910 0.446 -0.334", "O 1.744 1.639 0.995", "O 2.151 -1.010 -0.812", "O -0.768 -0.358 0.479", "Si -2.120 -1.032 0.880", "F -2.247 -2.543 0.387", "F -3.399 -0.286 0.289", "F -2.351 -1.082 2.456", "H 0.527 2.418 -2.110", "H 2.620 1.568 1.400", "H 2.510 -1.230 -1.683"], "the reactants' complex": ["O 2.491 0.656 -1.466", "Hf 1.768 0.865 0.635", "O -0.035 1.512 -0.561", "O 3.475 0.179 1.375", "O 0.503 0.652 2.246", "Si -0.834 0.480 3.033", "F -0.914 1.393 4.338", "F -2.142 0.879 2.197", "F -1.102 -1.002 3.552", "O -3.553 -0.455 0.019", "P -2.311 -1.181 -0.694", "O -3.060 -2.256 -1.606", "O -1.442 -1.823 0.351", "O -1.628 -0.241 -1.654", "O 1.053 -1.222 0.188", "O 0.776 -0.680 -2.931", "O 2.196 2.793 0.823", "H 1.860 0.170 -2.092", "H -3.293 0.051 0.811", "H 3.838 -0.709 1.488", "H -0.551 2.264 -0.232", "H -3.517 -2.958 -1.112", "H 3.370 0.264 -1.586", "H 1.371 -1.639 -0.627", "H 0.072 -1.472 0.269", "H -0.120 -0.581 -2.524", "H 0.675 -0.406 -3.855", "H 1.738 3.610 0.585", "H -0.683 0.859 -0.970"], "saddle 1": ["O -1.817 -2.145 -0.280", "Hf 0.256 -1.301 0.293", "O -0.482 -1.723 2.380", "O 1.876 -0.314 1.006", "O 0.458 -0.659 -1.611", "Si 0.078 -0.136 -3.053", "F 1.204 -0.120 -4.190", "F -0.979 1.055 -3.220", "F -0.846 -1.329 -3.677", "O 2.471 1.957 -0.127", "P 1.373 2.508 -1.141", "O 1.931 3.986 -1.449", "O 0.033 2.600 -0.451", "O 1.425 1.782 -2.455", "O -1.938 0.394 3.164", "O -1.017 0.493 0.578", "O 0.924 -3.127 0.183", "H -2.472 -1.519 -0.630", "H -0.873 -2.593 2.560", "H 2.625 -0.741 1.446", "H -1.058 -1.041 2.816", "H 1.890 4.588 -0.688", "H -1.836 -2.917 -0.870", "H -2.890 0.310 3.337", "H -1.595 0.967 3.869", "H 2.243 1.075 0.318", "H -1.400 0.673 1.466", "H 1.044 -4.079 0.228", "H -0.630 1.354 0.195"], "intermediate 1": ["O -1.927 -0.006 -2.493", "Hf -1.139 0.396 -0.764", "O -2.854 1.834 -0.400", "O -0.674 1.155 1.292", "O 0.477 -0.712 -0.723", "Si 1.788 -1.593 -0.313", "F 0.903 -3.082 -0.451", "F 2.054 -1.987 1.256", "F 2.801 -2.184 -1.455", "O 1.850 1.220 1.672", "P 2.734 1.221 0.445", "O 4.237 1.621 0.865", "O 2.368 2.225 -0.627", "O 2.877 -0.213 -0.157", "O -1.367 -3.327 0.934", "O -0.017 2.139 -1.401", "O -2.368 -1.032 0.351", "H -1.992 -1.946 0.612", "H -3.689 1.799 -0.894", "H -1.113 0.731 2.045", "H -3.040 2.242 0.461", "H 4.603 1.067 1.575", "H -2.454 -0.121 -3.289", "H -0.501 -3.311 0.463", "H -1.148 -3.414 1.875", "H 0.332 1.188 1.495", "H -0.422 3.020 -1.387", "H -3.299 -1.149 0.104", "H 0.978 2.218 -1.091"], "saddle 2": ["O -1.510 -1.437 0.287", "Hf 0.640 -1.732 0.152", "O 0.512 -2.205 -2.054", "O 0.514 -3.634 0.527", "O 0.572 0.294 -0.664", "Si -0.305 1.244 -1.717", "F -1.898 1.030 -1.979", "F -0.006 0.145 -3.012", "F 0.463 2.397 -2.575", "O -0.712 2.429 -0.470", "P -0.127 2.751 0.940", "O 0.489 4.226 0.872", "O 1.099 1.836 1.111", "O -1.182 2.667 1.997", "O -2.624 0.389 1.711", "O 1.091 -1.020 1.948", "O 2.823 -1.740 -0.350", "H -1.931 -0.694 0.855", "H -0.026 -2.956 -2.353", "H 0.349 -4.581 0.483", "H 0.297 -1.426 -2.623", "H -2.101 1.225 1.846", "H -2.091 -2.213 0.332", "H -2.799 0.050 2.602", "H -0.163 4.935 1.002", "H 0.940 0.984 0.229", "H 1.183 -0.067 2.119", "H 3.103 -1.822 -1.278", "H 3.400 -1.074 0.062"], "intermediate 2": ["O -2.638 -0.633 -1.147", "Hf -1.638 0.743 0.305", "O -0.243 1.934 1.483", "O -0.305 1.351 -1.399", "O -0.140 -0.888 0.280", "Si 1.011 -1.694 1.383", "F 0.204 -0.997 2.619", "F 0.631 -3.112 0.656", "F 1.944 -2.540 2.491", "O 2.229 1.596 1.001", "P 2.662 0.486 0.078", "O 4.258 0.455 -0.041", "O 2.347 -0.910 0.774", "O 2.144 0.520 -1.330", "O -0.561 -1.915 -2.229", "O -2.666 0.206 1.857", "O -2.808 2.225 -0.314", "H -2.019 -1.178 -1.705", "H 0.767 1.828 1.303", "H 0.663 1.045 -1.422", "H -0.371 1.971 2.444", "H -0.136 -1.518 -3.007", "H -3.295 -0.233 -1.740", "H -0.545 -2.873 -2.380", "H -0.337 2.263 -1.724", "H -0.090 -1.288 -0.621", "H -3.062 -0.068 2.689", "H -2.731 2.759 -1.116", "H 4.723 0.465 0.813"], "saddle 3": ["O -0.833 1.940 1.307", "Hf -1.305 0.655 -0.205", "O -1.414 -0.554 -2.136", "O 0.834 0.649 -0.766", "O -1.133 -1.003 0.917", "Si 0.867 -2.493 1.628", "F 2.025 -3.552 1.976", "F -0.427 -3.299 2.073", "F 1.021 -2.389 0.053", "O 2.482 0.485 1.196", "P 2.014 0.191 2.597", "O 0.906 1.215 3.065", "O 3.031 0.047 3.674", "O 1.174 -1.211 2.522", "O 1.121 -0.995 -2.941", "O -1.199 2.438 -1.697", "O -3.248 0.861 -0.326", "H -4.099 0.988 -0.757", "H -0.561 -0.800 -2.579", "H 1.140 0.079 -1.508", "H -2.025 -0.259 -2.829", "H 0.226 1.501 2.358", "H -0.855 2.902 1.209", "H 1.503 -1.884 -2.858", "H 1.434 -0.654 -3.795", "H 1.506 0.585 -0.004", "H -1.913 3.095 -1.676", "H -1.905 -1.474 1.264", "H -0.367 2.936 -1.763"], "the products' complex": ["O 0.983 0.257 1.343", "Hf 0.632 2.184 0.291", "O 0.109 1.167 -1.577", "O 2.565 2.117 -0.129", "O -1.492 1.705 0.775", "Si 0.524 -2.605 -1.506", "F 1.174 -1.159 -2.182", "F -0.102 -4.028 -0.783", "F 1.834 -2.704 -0.536", "O -0.792 -1.711 -0.976", "P -1.657 -1.676 0.352", "O -2.505 -3.036 0.337", "O -2.640 -0.545 0.244", "O -0.725 -1.648 1.537", "O 0.759 2.926 2.383", "O 0.536 -3.285 -3.013", "O 0.252 3.997 -0.279", "H 0.305 -0.498 1.462", "H -1.937 -3.810 0.156", "H 3.200 1.393 -0.042", "H -0.828 1.118 -1.833", "H -1.968 0.826 0.571", "H 1.864 -0.144 1.293", "H 0.668 2.319 3.138", "H 0.360 3.774 2.639", "H -1.867 2.059 1.596", "H 0.215 -4.198 -3.040", "H 0.020 4.919 -0.423", "H 0.513 0.285 -1.797"], "intermediate 3": ["O 0.137 1.286 -2.637", "Hf -1.048 1.147 -0.754", "O -1.913 0.465 1.093", "O -1.830 2.953 -0.793", "O 0.694 1.485 0.071", "Si 2.298 1.193 0.237", "F 2.289 1.420 1.911", "F 2.472 0.937 -1.505", "F 3.332 2.454 0.071", "O -0.128 -2.592 0.814", "P 0.260 -2.088 2.177", "O -0.416 -0.817 2.637", "O 1.838 -1.949 2.315", "O -0.052 -3.282 3.199", "O -0.767 -1.031 -1.099", "O 2.884 -0.364 0.482", "O -2.757 0.614 -2.131", "H 1.095 1.134 -2.429", "H -2.825 0.138 1.142", "H -2.613 3.392 -1.147", "H 0.050 -3.047 4.137", "H -1.318 -0.090 1.751", "H -0.092 0.762 -3.422", "H -0.509 -1.651 -0.325", "H -2.837 -0.232 -2.601", "H -0.274 -1.319 -1.883", "H 3.047 -0.865 -0.331", "H -3.270 1.275 -2.624", "H 2.257 -1.330 1.642"], "saddle 4": ["O 1.576 -0.514 -0.736", "Hf 0.626 1.441 -1.298", "O 2.369 2.398 -1.335", "O -1.104 0.059 -1.689", "O 0.152 1.592 0.663", "Si -0.701 1.734 1.987", "F -1.790 2.898 1.626", "F -0.067 2.463 3.269", "F -1.794 0.600 2.355", "O 0.451 -1.964 1.096", "P -0.896 -2.570 0.769", "O -0.856 -4.161 0.878", "O -1.925 -2.203 1.942", "O -1.460 -2.253 -0.582", "O 1.142 0.665 -3.385", "O 0.618 0.075 2.834", "O -0.501 2.897 -2.035", "H 1.151 -1.101 -0.030", "H 0.672 -0.116 -3.722", "H -1.981 0.453 -1.811", "H 3.271 2.110 -1.143", "H -0.451 -4.504 1.693", "H 1.886 -1.099 -1.444", "H 2.077 0.553 -3.626", "H -1.233 -0.843 -1.247", "H 0.598 -0.711 2.225", "H 1.546 0.354 2.858", "H -1.432 2.996 -2.270", "H -1.944 -1.250 2.159"], "saddle 5": ["O -0.249 2.249 2.008", "Hf -1.292 0.628 0.786", "O -2.580 2.440 0.311", "O -0.156 1.594 -0.900", "O 0.323 -0.444 1.245", "Si 1.871 -0.645 1.681", "F 2.311 -1.387 3.072", "F 3.118 -0.093 0.773", "F 1.915 0.865 2.543", "O 1.211 -2.592 -1.423", "P 0.806 -1.497 -2.418", "O 1.356 -2.065 -3.803", "O -0.752 -1.501 -2.616", "O 1.335 -0.127 -2.118", "O -2.515 0.191 2.233", "O 1.950 -2.226 0.844", "O -2.087 -0.537 -0.693", "H -0.141 3.146 1.654", "H -2.572 2.828 -0.579", "H 0.452 0.953 -1.399", "H -3.500 2.466 0.624", "H 1.191 -1.485 -4.566", "H 0.645 1.923 2.279", "H -3.153 0.136 2.950", "H 0.368 2.383 -0.693", "H 1.563 -2.367 -0.349", "H 2.790 -2.701 0.938", "H -2.906 -1.032 -0.549", "H -1.305 -1.104 -1.834"]}, "run_times": ["search by a learned potential (OrbMol-v2) plus a model of solvation (29 atoms): 815 s on 32 vCPUs (Intel Xeon).", "convergence of saddles, with the descents to their ends, by B3LYP-D4 in C-PCM water, in PySCF, 15 runs (29 atoms): 481 to 2,326 s each on 16 vCPUs (AMD EPYC, Intel Xeon).", "relaxation of the lowest candidates by B3LYP-D4 in C-PCM water, in PySCF, 8 runs (29 atoms): 339 to 1,846 s each on 16 vCPUs (AMD EPYC, Intel Xeon).", "search by a learned potential (OrbMol-v2) plus a model of solvation, 6 runs (11 to 29 atoms): 78 to 2,494 s each on 16 vCPUs (AMD EPYC, Intel Xeon).", "vibrations by B3LYP-D4 in C-PCM water, in PySCF, 11 runs (29 atoms): 1,247 to 2,161 s each on 32 vCPUs (AMD EPYC, Intel Xeon).", "def2-TZVPD single points in PySCF, in four functionals in SMD water, and in ωB97M-V also in C-PCM and a vacuum, 17 runs (29 atoms): 1,076 to 2,088 s each on 8 vCPUs (AMD EPYC, Intel Xeon).", "relaxation of the lowest candidates by B3LYP-D4 in C-PCM water, in PySCF (12 atoms): 427 s on 8 vCPUs (AMD EPYC).", "vibrations by B3LYP-D4 in C-PCM water, in PySCF, 4 runs (11 to 17 atoms): 85 to 213 s each on 16 vCPUs (AMD EPYC).", "relaxation of the lowest candidates by B3LYP-D4 in C-PCM water, in PySCF, 5 runs (8 to 17 atoms): 66 to 437 s each on 4 vCPUs (AMD EPYC, Intel Xeon).", "def2-TZVPD single points in PySCF, in four functionals in SMD water, and in ωB97M-V also in C-PCM and a vacuum, 6 runs (8 to 17 atoms): 140 to 293 s each on 4 vCPUs (AMD EPYC, Intel Xeon).", "search by a learned potential (OrbMol-v2) plus a model of solvation, 2 runs (8 to 9 atoms): 161 to 290 s each on 4 vCPUs (AMD EPYC).", "vibrations by B3LYP-D4 in C-PCM water, in PySCF, 2 runs (8 to 9 atoms): 79 to 174 s each on 4 vCPUs (AMD EPYC)."]}